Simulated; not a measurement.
{"formula": "C10H10N12NiO2", "space_group": "P2_1/c", "property": "relaxed structure and formation energy", "method": {"name": "r²SCAN+rVV10", "program": "dft", "known_error": "On molecular and organic crystals with hydrogen in our tests, none with a Hubbard U, it put 14 formation energies 0.1 eV per atom below their measured enthalpies, and made volumes 5% too small, on average. Its competing phases and elements may have used any of our builds. Put on one zero, their energies agreed within 0.13 meV per atom in nine of ten, but about one magnetic run in fifty ended in another state."}, "notes": ["The hull is built from a list of measured and predicted phases of these elements, in the same method. Most of those were relaxed by a learned potential and then loosely by DFT, which in a few left the potential's cell as it was.", "In our tests the cohesive energies of 22 transition metals missed by 0.4 eV per atom on average, and a compound carries its elements' errors in proportion.", "The formation energy leaves out zero-point energy, which matters with so much hydrogen.", "The cohesive energy is relative to free atoms, and not to free molecules.", "An organic compound can lie far above the hull and still keep, since its bonds change only over high barriers.", "The groups are judged by their atoms' distances, and leave out bonds to metals.", "A label such as C1 counts that element's sites, in the structure's order.", "The formation energy is relative to ferromagnetic fcc Ni, graphite, O₂ molecules, N₂ molecules and H₂ molecules.", "Our list of phases has no other structure of this formula, so none was compared.", "Without a U, the gap in r²SCAN+rVV10 of a compound with moments on an open d shell can be several times too narrow.", "r²SCAN+rVV10 can choose the wrong magnetic order, or give one to a crystal that really has none."], "caution": "Some of these results are doubtful; see the notes after them.", "structure": {"cell": {"a": 6.112, "b": 11.122, "c": 10.392, "beta": 108.89}, "sites": [["Ni", "2a", 0, 0, 0], ["C", "4e", 0.0423, 0.2475, 0.5691], ["C", "4e", 0.1122, 0.1277, 0.5833], ["C", "4e", 0.1233, 0.7023, 0.3733], ["C", "4e", 0.2783, 0.2168, 0.9421], ["C", "4e", 0.3464, 0.1629, 0.4566], ["O", "4e", 0.2469, 0.5248, 0.6869], ["N", "4e", 0.1272, 0.1744, -0.0013], ["N", "4e", 0.1913, 0.5881, 0.3971], ["N", "4e", 0.2237, 0.7453, 0.7916], ["N", "4e", 0.2642, 0.0854, 0.5278], ["N", "4e", 0.337, 0.5701, 0.3272], ["N", "4e", 0.356, 0.6699, 0.2641], ["H", "4e", 0.0413, 0.0657, 0.6401], ["H", "4e", 0.2447, 0.6054, 0.7279], ["H", "4e", 0.3467, 0.1537, 0.8852], ["H", "4e", 0.4038, 0.5093, 0.6856], ["H", "4e", 0.4689, 0.1293, 0.4098]], "relaxed_in": "r²SCAN+rVV10", "before_relaxation": {"source": "a measured one from the Crystallography Open Database", "space_group": "P2_1/c", "cell": {"a": 6.154, "b": 11.346, "c": 10.716, "beta": 107.69}, "sites": [["Ni", "2a", 0, 0, 0], ["C", "4e", 0.0476, 0.2494, 0.5697], ["C", "4e", 0.113, 0.1321, 0.5802], ["C", "4e", 0.1162, 0.7004, 0.3705], ["C", "4e", 0.2813, 0.216, 0.9444], ["C", "4e", 0.3448, 0.1664, 0.4555], ["O", "4e", 0.2492, 0.5338, 0.6752], ["N", "4e", 0.1321, 0.1732, 0.0013], ["N", "4e", 0.1794, 0.5878, 0.3917], ["N", "4e", 0.2161, 0.7473, 0.7918], ["N", "4e", 0.2621, 0.0897, 0.5238], ["N", "4e", 0.3253, 0.5696, 0.3224], ["N", "4e", 0.3474, 0.6684, 0.2626], ["H", "4e", 0.0507, 0.0812, 0.6282], ["H", "4e", 0.248, 0.6007, 0.711], ["H", "4e", 0.344, 0.1655, 0.8962], ["H", "4e", 0.385, 0.515, 0.681], ["H", "4e", 0.4484, 0.14, 0.4141]]}}, "values": {"formation_energy_eV_per_atom": -0.068, "energy_above_hull_meV_per_atom": 238, "cohesive_energy_eV_per_atom": 4.89, "band_gap_eV": 2.23, "gap_is_direct": false, "least_direct_gap_eV": 2.25, "density_g_per_cm3": 1.93, "volume_Å3_per_atom": 9.55, "magnetic_order": "ferromagnetic", "kind_of_order_is_decided_in_this_method": false, "net_moment_μB_per_formula_unit": 2.0, "covalent_groups_of_non_metals_per_formula_unit": {"C5H3N6": 2, "H2O": 2}, "dimensions_of_bonding": 0, "is_polar": false, "nearest_neighbours_Å": {"O–H": 0.98, "C–H": 1.08, "N–N": 1.31, "C–N": 1.33, "Ni–O": 2.06}, "neighbours": {"Ni": "2 O at 2.06 Å and 4 N (2 at 2.07 and 2 at 2.09 Å) [NiO₂N₄ octahedron, angles 81 to 99°]", "C1": "1 N at 1.34 Å and 2 C at 1.39 and 1.44 Å", "C2, C4 and C5": "1 H at 1.08 Å, 1 N at 1.33 to 1.34 Å and 1 C at 1.39 Å (N–C–C 121 to 122°)", "C3": "2 N at 1.33 and 1.34 Å and 1 C at 1.44 Å", "O": "2 H at 0.98 and 1.00 Å (108° apart) and 1 Ni at 2.06 Å", "N1": "2 C at 1.33 and 1.34 Å (117° apart) and 1 Ni at 2.09 Å", "N2": "1 N at 1.33 Å, 1 C at 1.34 Å (N–N–C 105°) and 1 Ni at 2.07 Å", "N3": "1 N at 1.33 Å and 1 C at 1.33 Å (N–N–C 105°)", "N4": "2 C at 1.33 and 1.34 Å (117° apart)", "N5 and N6": "2 N at 1.31 to 1.33 Å (109° apart)", "H1, H3 and H5": "1 C at 1.08 Å", "H2": "1 O at 1.00 Å, facing 1 N at 1.71 Å (O–H···N 176°)", "H4": "1 O at 0.98 Å, facing 1 N at 1.86 Å (O–H···N 161°)"}, "lowest_mixture_of_other_formulas": [{"formula": "C3H6N6", "space_group": "P2_1/c", "share_of_atoms": 0.714, "formation_energy_eV_per_atom": -0.23}, {"formula": "C", "share_of_atoms": 0.129}, {"formula": "NiCO3", "space_group": "R-3c", "share_of_atoms": 0.071, "formation_energy_eV_per_atom": -1.456, "structure_is_from": "the Materials Project"}, {"formula": "N2", "space_group": "P4_2/mnm", "share_of_atoms": 0.057, "formation_energy_eV_per_atom": -0.047, "structure_is_from": "the Materials Project"}, {"formula": "NiO", "space_group": "Fm-3m", "share_of_atoms": 0.029, "formation_energy_eV_per_atom": -1.214, "structure_is_from": "the Materials Project"}], "energy_above_that_mixture_meV_per_atom": 238}, "measured": ["Measured at 294 K: a = 6.154 Å, b = 11.346 Å, c = 10.716 Å and β = 107.69° (Fan and Liu, Acta Crystallographica E, 2007; COD 2214701). The relaxed volume is 6.2% smaller. In the measured cell, the relaxed fractional coordinates put every atom but H within 0.17 Å of its measured place, and every H within 0.24 Å. A measured place of H is often rough, above all where it was found with X-rays, which hardly see H and put it too near the atom that it is bonded to."], "notes_on_the_results": {"notes": ["DFT reaches this structure both by itself and after a learned potential has taken the relaxation's first steps. No distortion of lower symmetry was looked for, except any that an order of spins or orbitals brings, so the crystal may be unstable against one.", "The lowest orders that were compared lie within 1 meV per magnetic atom of each other, so in this method the crystal would order only below about 10 K, if at all, unless other pairs of spins couple more strongly.", "Its volume ends 6% smaller than in the measured structure from which it began. The calculation leaves out thermal and zero-point expansion.", "The strongest bonds, judged by their lengths, form separate NiC₁₀O₂N₁₂H₁₀ groups, and the shortest contact between those is N–H at 1.71 Å. Between atoms other than H it is O–N at 2.71 Å.", "The magnetic order is undecided, since the lowest states are too close to rank with confidence.", "The band gap is indirect, from a point near k = (0.25, 0.01, −0.42) to Γ. Both edges of the gap belong to the majority spin. The least direct gap within one spin lies at Γ. Here k is in the reciprocal axes of the conventional cell."]}, "run_times": {"relaxation_and_ground_state": ["The learned potential PET-OMat, first guess at the structure, which DFT may not use (70 atoms): 29 s on 4 vCPUs (Intel Xeon).", "r²SCAN+rVV10 single point, 12 runs: from 10 s (70 atoms, 12 k-points, spin-polarised) to 32 s (140 atoms, 6 k-points, spin-polarised, light settings) on 16 vCPUs, summing to 3.8 min.", "r²SCAN+rVV10 relaxation, 5 runs (70 atoms, spin-polarised): from 17 s (20 k-points, 2 steps) to 59 s (60 k-points, 2 steps) on 16 vCPUs (AMD EPYC), summing to 2.9 min.", "r²SCAN+rVV10 single point with band energies, 3 runs (70 atoms, 60 k-points, spin-polarised): from 51 s (bands at 58 k-points) to 69 s (bands at 20 k-points) on 16 vCPUs, summing to 3.1 min.", "Together these used 2.6 vCPU-hours."]}}